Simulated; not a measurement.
{"fragment": "CH3Br", "formula": "CH3Br", "face": "tetragonal MoSi₂(112)", "about": "Part of a network of reactions for the thermal atomic layer deposition of MoSi2 on itself. The slab was cut from the crystal at rev-vdW-DF2's lattice (a = 3.215, c = 7.867 Å), and is 8.3 Å thick, with its lowest 57% of atoms held and Si outermost. In rev-vdW-DF2 it had the lowest surface energy of 19 endings of 9 low-index faces that aren't polar, each in its smallest cell, at chemical potentials midway between those of the film's equilibria with its two neighbouring solids. In rev-vdW-DF2's tests of this slab with Cl, CO and an adatom, a finer k-mesh than the energies' moved an energy of adsorption by up to 0.02 eV (1.8%), a wider cell (where the site was the same) by 0.03 eV (2.3%), and more held layers by 0.09 eV (7.4%), where the percentages are of those energies' mean size. Its outer atoms shift off their symmetric places, in patterns that lie within 0.02 eV a cell of one another. The film is taken to be this form of the crystal, though it may grow in another, or be amorphous.", "method": "Plane-wave PAW DFT. rev-vdW-DF2 made the structures and vibrations, from starts that learned potentials proposed, and r²SCAN+rVV10, optB88-vdW and RPBE are single points on those structures. optB88-vdW is close kin to rev-vdW-DF2, so their agreement shows little, and RPBE has no dispersion, so it binds large fragments too weakly. A star marks what is adsorbed. Each fragment is alone in its cell on a clean face, where a film that grows is crowded and rough. Energies are electronic, with no zero-point energy unless they say so. The slab is Mo24Si60, with its lowest 48 atoms held, in a cell of 1.24 nm² by 25 Å, with a dipole correction. Its k-mesh is 2×2 shifted for structures and 3×3 for energies, which are extrapolated from a Gaussian smearing of 0.2 eV. Each energy had a search for lower electronic states. rev-vdW-DF2's also tested for a magnet, and the other methods have spin only where it found one. Free molecules and solids were relaxed in rev-vdW-DF2 too, in cells and meshes of their own, and each method has one cutoff for them and the slab. Atoms count as bonded within 1.22 times the sum of their covalent radii plus 0.1 Å, and hollows of different stacking aren't told apart. Wavenumbers are with the slab held still, so by the reduced mass the stretch of a bond to one of its atoms is too low, by up to about half where that atom is much the lighter.", "search": "The learned potential PET-MAD relaxed 40 starts, which were made by docking it at random sites. It then tried 16 changes to the lowest. Another learned potential relaxed 96 more starts. DFT relaxed 5 of the proposed structures.", "known_errors": ["Against 9 binding energies of H, O and small molecules on Ru, Rh and Ir, derived from measurements, the mean absolute error was 0.33 eV (29% of the mean size) in rev-vdW-DF2, 0.49 (43%) in r²SCAN+rVV10, 0.33 (29%) in optB88-vdW and 0.29 (25%) in RPBE. In rev-vdW-DF2, all of them were too strong. RPBE's error is mostly that of NH₃ and two alkanes, which it binds too weakly or not at all. In rev-vdW-DF2, 7 differences between them of over 0.2 eV (0.61 on average) were 25% off, and 100% had the right sign. So rev-vdW-DF2 missed our pass mark (0.2 eV and 25%, with differences under 50% off and 85% right in sign). Trends between faces are barely tested. No measured case had a halogen, a precursor or a large ligand, or was on Mo or a compound.", "A random 75 early fragments were searched again, about three times as hard and from another seed. In rev-vdW-DF2 that found a state over 0.1 eV lower (3% of a mean formation energy) in 6 of them, by at most 0.8 eV. The larger ones among them had had about 50 to 65 starts on PET-MAD, where later ones have 112."], "adsorption_energy_eV": {"reaction": "CH3Br(g) → CH3Br*", "rev-vdW-DF2": -0.43, "r²SCAN+rVV10": -0.48, "optB88-vdW": -0.47, "RPBE": 0.03, "range": "0.51 eV, 145% of their mean size (0.05 eV without RPBE)", "signs": "too near zero to tell"}, "formation_energy_eV": {"reaction": "CH4(g) + HBr(g) → CH3Br* + H2(g)", "rev-vdW-DF2": 0.33, "r²SCAN+rVV10": 0.37, "optB88-vdW": 0.26, "RPBE": 0.87, "range": "0.61 eV, 133% of their mean size (0.11 eV without RPBE)", "signs": "agree"}, "desorption": {"about": "Whole, by detailed balance with an ideal gas, assuming that every collision sticks with no barrier, on 15 sites a nm². It may react sooner. The adsorbate's atoms vibrate harmonically on a rigid slab, with imaginary modes and those under 50 cm⁻¹ raised to that, which understates the entropy of what is loosely bound.", "°C": [200, 300, 400], "rev-vdW-DF2_zero_point_change_on_adsorbing_eV": 0.02, "free_energy_of_adsorption_at_10_Pa_eV": {"rev-vdW-DF2": [0.62, 0.83, 1.03], "r²SCAN+rVV10": [0.58, 0.78, 0.98], "optB88-vdW": [0.59, 0.79, 0.99]}, "log10_rate_constant_per_s": {"rev-vdW-DF2": [10.6, 11.2, 11.6], "r²SCAN+rVV10": [10.1, 10.8, 11.2], "optB88-vdW": [10.2, 10.8, 11.3], "range": [0.5, 0.4, 0.4]}, "unbound_at_this_structure_or_too_weakly_bound_for_a_rate_in": ["RPBE"]}, "in_rev-vdW-DF2": {"bonded": "Br to 1 Si", "bonds_to_the_slab_Å": {"Br5–Si(s)": [2.88]}, "own_bonds_Å": {"C1–H2": 1.09, "C1–H3": 1.1, "C1–H4": 1.09, "C1–Br5": 1.97}, "bader_charge_e": 0.06, "bader_charges_e": {"C1": -0.02, "H2": 0.06, "H3": 0.07, "H4": 0.06, "Br5": -0.11}, "work_function_eV": {"clean": 4.58, "with_it": 4.09}, "largest_move_of_a_slab_atom_Å": 0.08, "wavenumbers_cm-1": "21 31 39 45 56 123 565 936 944 1275 1403 1411 2970 3077 3104", "poses_and_their_eV_above_it_on_the_structures_mesh": [["Br to 1 Si", 0.0], ["Br to 1 Si", 0.02]], "structure_Å": "C1 0.00 0.00 2.88; H2 0.27 0.25 3.91; H3 0.80 0.24 2.17; H4 -0.95 0.45 2.58; Br5 -0.23 -1.95 2.81; Si(s) 0.10 -2.05 -0.05"}, "run_times": ["a search for a fragment's poses with the learned potential PET-MAD (89 atoms): 208 s on 16 vCPUs (AMD EPYC).", "relaxations with a learned potential, and not DFT (89 atoms): 15 s on one shared H100.", "rev-vdW-DF2 relaxation of a slab, 6 runs (84 to 89 atoms): 23 to 355 s each on 16 vCPUs (AMD EPYC).", "rev-vdW-DF2 single point on a slab, with a search for lower electronic states, 3 runs (84 to 89 atoms): 16 to 277 s each on 16 vCPUs (AMD EPYC).", "r²SCAN+rVV10 single point on a slab, with a search for lower electronic states, 2 runs (84 to 89 atoms): 92 to 162 s each on 16 vCPUs (AMD EPYC).", "optB88-vdW single point on a slab, with a search for lower electronic states, 2 runs (84 to 89 atoms): 29 to 65 s each on 16 vCPUs (AMD EPYC).", "RPBE single point on a slab, with a search for lower electronic states, 2 runs (84 to 89 atoms): 41 to 48 s each on 16 vCPUs (AMD EPYC).", "rev-vdW-DF2 force constants of an adsorbate by finite differences in the DFT code (89 atoms): 512 s on 16 vCPUs (AMD EPYC)."]}